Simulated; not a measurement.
{"formula": "Y2CoRh", "space_group": "P4/mmm", "property": "magnetocrystalline anisotropy and orbital moments", "method": {"name": "r²SCAN with spin–orbit coupling, in the projected form, by second variation, summed by tetrahedra", "program": "dft", "known_error": "On 20 ferromagnetic metals in our tests, given their measured structures and orders, it had the measured easy direction for 16 and the anisotropy constant within a factor of two for 10, but another order can reverse its sign. r²SCAN has no unique form for spins that can tilt. On 60 random magnets with small cells, in the DFT code but with smearing, older PAW data and coarser k-meshes, the spin–orbit part in its multicollinear form, which we trust less, differed from the projected form's by a median of 21%, and had the other sign for 6. In the projected form, second variation came within 10% of self-consistent runs for 56 of the 58 of those that had both."}, "notes": ["The anisotropy is for 0 K, and includes the dipolar energy. We haven't tested the orbital moments against measurements.", "The remaining notes are on the crystal's structure and ground state.", "r²SCAN puts the magnetic metals Cr, Fe and Co too low in energy beside many of their compounds, so one that has been made can seem unstable, most of all where that element is among its competing phases.", "r²SCAN can give a metal moments that are too large, or that the real one lacks, and can choose the wrong order."], "structure": {"cell": {"a": 3.401, "c": 6.819}, "sites": [["Y", "2g", 0, 0, 0.2481], ["Co", "1c", 0.5, 0.5, 0], ["Rh", "1d", 0.5, 0.5, 0.5]], "relaxed_in": "r²SCAN", "starting_structure": "a calculated one from the Alexandria database"}, "values": {"anisotropy_constant_MJ_per_m3": -0.27, "anisotropy_energy_meV_per_magnetic_atom": -0.13, "easy_plane_at_right_angles_to": "c", "direction_is_clear_of_the_k_point_error": true, "orbital_moments_μB": {"spins along c": {"Y": -0.007, "Co": 0.053, "Rh": 0.023}, "spins along a": {"Y": -0.006, "Co": 0.056, "Rh": 0.005}}}, "ground_state": {"method": "r²SCAN", "program": "dft", "energy_above_hull_meV_per_atom": 48, "magnetic_order": "ferrimagnetic"}, "notes_on_the_results": {"notes": ["Spin–orbit coupling is added to the collinear state by second variation. In r²SCAN the spin moments within atomic spheres are Y −0.17, Co 1.42, Rh −0.16 μB.", "The spins lie in the plane at right angles to c. Along c they cost 0.133 meV per magnetic atom more, so K = −0.270 MJ/m³, to within about 0.023 from the k-points and how they are summed.", "In meV per magnetic atom, the energy along a less that along c is made of −0.115 from spin–orbit coupling in second variation with smearing, −0.014 from removing the smearing and −0.004 from the dipolar fields between the atoms (without a sample's shape). Half the change in each element's spin–orbit energy is Y +0.036, Co −0.063, Rh −0.090. That splits what two elements cause together equally between them, and would add up to the first part if second order were exact.", "Orbital moments are means over a site's atoms, projected on orthogonalised (Löwdin) atomic orbitals, in second variation, and positive where parallel to the atom's spin.", "The dipolar part is summed over the spin density of the run without spin–orbit coupling. It leaves out each atom's field on itself, taking an atom to be all the points that lie nearest to it. With touching spheres as the atoms, it would be −0.003 meV per magnetic atom, in place of −0.004.", "In its projected form, r²SCAN sees the spin density only along the direction that is being tested, so a tilt of the spins away from that direction has no exchange field.", "The finest k-mesh has 3,888 points. The directions' energies are summed on it by tetrahedra, which have no smearing but converge more slowly with the k-mesh. The density, the spin and orbital moments and the elements' shares have a Gaussian smearing of 0.1 eV. The PAW data and the cutoff, of 561 eV, are the defaults of the DFT code."]}, "run_times": {"this_property": ["r²SCAN single point (4 atoms, 486 k-points, spin-polarised): 21 s on 4 vCPUs (Intel Xeon).", "NumPy and SciPy, dipolar sum over the spin density: 2 s on 4 vCPUs (Intel Xeon).", "r²SCAN single point with force-theorem magnetic anisotropy, continued from the converged state (4 atoms, 486 k-points, 3,888-point k-mesh for the non-self-consistent bands, spin-polarised): 1.8 min on 4 vCPUs (Intel Xeon).", "Together these used 8.9 vCPU-minutes."]}}